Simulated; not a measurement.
{"formula": "LaOBr", "space_group": "P4/nmm", "property": "Bader charges", "method": {"name": "r²SCAN, with Bader's analysis of the density", "program": "our DFT code", "known_error": "In our tests on over 100 crystals, our DFT code's and VASP's mean charges of an element differed by 0.01 e in the median, and by about 0.3 e at most, in perchlorates, where our DFT code's match a calculation with all the electrons."}, "notes": ["A Bader charge is not an oxidation state: in a salt it's usually smaller, and in an alloy it also counts how the atoms share the space.", "Our own script averages the atoms' charges, and gives any maximum of the density on a bond between two like atoms of a non-metal or metalloid to those atoms.", "The remaining notes are on the crystal's structure and ground state.", "The gap in r²SCAN is typically 20 to 30% too narrow, by our tests."], "values": {"mean_charges_e": {"La": 2.1, "O": -1.35, "Br": -0.76}, "mean_basin_volumes_Å3": {"La": 19.6, "O": 13.1, "Br": 32.9}}, "structure": {"origin_choice": 2, "cell": {"a": 4.142, "c": 7.647}, "sites": [["La", "2c", 0.25, 0.25, 0.1572], ["O", "2a", 0.75, 0.25, 0], ["Br", "2c", 0.25, 0.25, 0.6427]], "relaxed_in": "r²SCAN", "starting_structure": "a measured one from the Crystallography Open Database"}, "ground_state": {"method": "r²SCAN", "program": "our DFT code", "energy_above_hull_meV_per_atom": 0, "magnetic_order": "none"}, "run_times": {"this_property": ["Our DFT code, r²SCAN single point with Bader charges (6 atoms, 294 k-points): 7 s on 4 vCPUs (AMD EPYC)."]}}